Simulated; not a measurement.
{"material": "amorphous Si₅₆La₃₀Mg₈K₆ oxide", "nominal_atomic_percent": {"K": 2.24, "La": 11.19, "Mg": 2.99, "O": 62.69, "Si": 20.9}, "how_its_cells_were_made": "The learned potential PET-MAD-S 1.6 cooled 6 melts of about 101 atoms (starting temperature 3600 to 4200 K) at 79 to 92 K/ps, with its pressure corrected to DFT's, to 45% of their starting temperature, and then to 300 K in a few ps. VASP, in r²SCAN+rVV10 without spin, then relaxed each glass's atoms and volume at 0 K. Springs kept the hot anions from pairing. So fast a quench leaves more disorder than a real glass has, and the composition may really crystallise or unmix.", "cell": "Number 3 of 6. One cell's values scatter about the glass's.", "atoms_in_the_cell": {"K": 2, "La": 10, "Mg": 3, "O": 61, "Si": 21}, "structure": {"method": "A learned potential's quench, last relaxed in r²SCAN+rVV10 by our DFT code.", "cubic_cell_side_angstrom": 11.209, "positions_angstrom": {"K": [[0.04, 10.81, 5.89], [0.36, 1.54, 2.12]], "La": [[3.74, 2.79, 2.71], [0.03, 6.06, 8.52], [9.44, 7.2, 4.5], [11.18, 9.62, 10.23], [3.32, 3.02, 7.04], [6.86, 0.9, 4.94], [7.5, 1.67, 1.05], [4.62, 3.74, 10.65], [5.01, 9.75, 7.8], [10.53, 4.92, 0.94]], "Mg": [[1.75, 10.02, 2.77], [4.0, 8.6, 4.82], [5.56, 5.94, 5.08]], "O": [[7.67, 6.77, 8.68], [2.09, 5.37, 7.68], [8.56, 4.62, 4.7], [8.91, 9.08, 2.85], [1.46, 7.92, 9.35], [3.3, 6.21, 10.44], [7.1, 7.35, 4.41], [2.7, 0.42, 3.51], [5.42, 7.85, 6.23], [9.44, 3.02, 6.69], [3.28, 7.39, 1.51], [6.0, 4.3, 4.13], [0.59, 1.29, 10.31], [8.21, 8.11, 6.54], [4.26, 5.25, 6.36], [4.43, 1.75, 4.93], [3.77, 8.89, 10.18], [3.39, 4.75, 1.28], [2.18, 1.23, 6.08], [3.82, 10.36, 5.66], [2.83, 0.02, 9.99], [1.3, 3.83, 2.74], [10.62, 5.67, 3.16], [7.8, 4.8, 2.15], [7.82, 2.48, 3.34], [9.53, 5.9, 10.27], [6.93, 9.45, 1.04], [7.03, 5.34, 10.9], [9.13, 0.27, 1.83], [4.31, 6.78, 3.9], [6.32, 1.78, 10.08], [5.28, 3.37, 8.33], [1.59, 5.9, 4.51], [9.62, 1.88, 9.03], [2.2, 8.53, 3.89], [5.0, 8.92, 2.78], [6.59, 9.95, 5.58], [2.68, 7.52, 6.12], [3.88, 7.28, 8.24], [5.07, 0.83, 7.76], [2.8, 2.59, 9.31], [6.15, 0.18, 2.68], [4.53, 10.56, 0.79], [11.15, 3.84, 4.97], [9.5, 9.13, 0.24], [9.83, 2.7, 0.33], [7.14, 9.35, 8.58], [1.87, 9.86, 0.75], [11.15, 10.43, 3.22], [8.96, 11.16, 4.53], [0.1, 3.91, 9.74], [10.01, 5.63, 6.55], [5.53, 2.93, 1.34], [8.19, 4.15, 8.81], [9.81, 8.44, 8.63], [5.72, 6.54, 1.61], [1.09, 6.21, 0.58], [7.38, 1.89, 7.61], [8.26, 7.14, 1.31], [0.14, 7.98, 5.47], [2.75, 1.97, 0.63]], "Si": [[7.15, 5.97, 1.22], [9.79, 4.27, 5.74], [2.67, 6.07, 0.77], [5.67, 10.11, 1.87], [8.66, 2.77, 8.08], [7.46, 4.02, 3.6], [8.25, 8.25, 8.21], [0.63, 4.79, 3.81], [9.56, 10.64, 3.14], [1.55, 7.5, 4.92], [3.24, 10.13, 11.14], [2.26, 1.54, 10.38], [10.66, 2.5, 10.15], [3.27, 6.29, 7.05], [4.58, 7.33, 2.46], [6.83, 8.38, 5.64], [8.11, 5.56, 9.64], [8.39, 8.78, 1.32], [5.98, 1.92, 8.52], [3.03, 7.56, 9.58], [3.25, 0.56, 5.05]]}}, "density": {"method": "The volume that VASP's r²SCAN+rVV10 gave after the learned potential's quench.", "known_error": "It was 4% from the measured density (root mean square) in 45 oxide glasses and dense films.", "g_per_cm3": 3.66}, "thermal_conductivity": {"method": "Calculated by the harmonic theory of Allen and Feldman, in r²SCAN+rVV10 without spin, by our plane-wave PAW DFT code. That relaxed the cell's atoms again at its volume, to 0.003 eV/Å, and found its force constants by perturbation theory, at 500 eV and Γ. They were interpolated to 4×4×4 wavevectors, with the long-ranged forces of the Born charges. A mode's diffusivity sums its couplings to the others by the heat flux, and we gave that sum's delta function a Gaussian's standard deviation of 1.3 meV, which is four spacings of the lower half of the modes. The modes have Bose–Einstein statistics, and the structure is frozen at every temperature. Anharmonicity, the long free paths of sound waves, any electrons' heat and a film's interfaces are left out.", "known_error": "It usually reads low, and it failed its check on films. For about 55 bulk oxide glasses at room temperature, it gave a median 0.8 of the measured value, and 0.65 to 1.1 for eight in ten. About a quarter of those were measured as diffusivities, which we multiplied by our own heat capacities. For 19 oxide and nitride films the median was 0.8 too, but that range was 0.5 to 1.6, and it predicted the changes between one laboratory's films no better than assuming none. In–Zn and In–Ga–Zn oxides read 0.45 to 0.75, and no oxide of Hf or Zr could be checked. Other temperatures are nearly unchecked, and the cold values can be much lower still, as Si₃N₄'s was at 100 K.", "at_300_k_w_per_m_k": 0.631, "along_x_y_and_z_at_300_k_w_per_m_k": [0.657, 0.55, 0.686], "by_temperature_w_per_m_k": {"100 K": 0.342, "150 K": 0.457, "200 K": 0.535, "250 K": 0.59, "300 K": 0.631, "400 K": 0.686, "500 K": 0.721, "600 K": 0.743}}, "dielectric_response": {"method": "Perturbation theory in r²SCAN+rVV10 by our DFT code, on a shifted 2×2×2 mesh, with the ions' part from the harmonic modes at Γ. One soft mode can dominate that part in a cell.", "known_error": "These weren't themselves checked against measurements. In 356 oxide cells both constants were a median 2% above those of a method in VASP, whose static constant erred by about 25% against measured oxides. That one was 1.6 to 1.8 times too high for five of nine films with much La or Zr, and only 0.4 to 0.6 of the four highest measured constants, those of Nb₂O₅, SrTa₂O₆, LaLuO₃ and a bismuth borate.", "electronic_dielectric_constant": 2.8, "static_dielectric_constant": 9.53, "mean_born_charges_e": {"K": 1.2, "La": 3.9, "Mg": 2.07, "O": -1.87, "Si": 3.17}}, "run_times": ["r²SCAN+rVV10 relaxation, perturbation theory with a field and Allen–Feldman sums in our DFT code (97 atoms): 509 s on 16 vCPUs (AMD EPYC)."]}